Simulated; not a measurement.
{"subject": "Segregation of Cu in place of Ni to the coincidence interface of NiAl(110) with Ta-terminated WC-type TaN(0001)", "series": ["Guests in place of Ni at the coincidence interface of NiAl(110) with Ta-terminated WC-type TaN(0001), in which the guest changes", "Cu in place of Ni at the interfaces of NiAl (CsCl type), in which the other material or the faces that meet changes"], "method": "Plane-wave PAW r²SCAN, at a cutoff of 510 eV, with no spin–orbit coupling, zero-point energy or entropy. The periodic cell has 296 sites and one guest for every 1.51 nm² of the interface, 11.8 Å from its images. Its size is fixed, and its second interface, whose atoms are held, is 12.5 Å away across the NiAl. The learned potential PET-MAD proposed forms at the interface from 104 starts. r²SCAN relaxed 15 of those forms, mostly the likeliest to be lowest. The perfect crystal, in a cell of 128 sites, was searched likewise. Throughout, the perfect crystal included, the guest replaces one Ni atom. It may prefer another sort of site, which isn't compared here. A guest beside a vacancy wasn't tried, and a large one may lie lower there. Nor was it tried on the sites of the TaN or inside that, where it may lie lower. Relaxations ran to 0.015 eV/Å, looser than the program's default, on 3 k-points with a Gaussian smearing of 0.25 eV. Each energy is a single point on 17 k-points, at a smearing of 0.15 eV, with a search for lower electronic states, extrapolated to no smearing. In those the program solves a few k-points and interpolates to the rest, which isn't its default, and the search's trials take a coarser mesh. The other cells' meshes are about as dense. The other methods are such single points on r²SCAN's lowest structures, scaled to their own volume of NiAl: PBEsol (480 eV, lengths × 0.9993) and RPBE (480 eV, lengths × 1.0186). Neighbours are an element's atoms up to 1.25 times as far as its nearest. A Bader charge is left out where the program warned that the basins are ill-defined. A segregation energy is a form's energy less that of the guest's lowest form in the perfect crystal, so a negative one means that the interface binds it. Whether the guest would dissolve or precipitate isn't tested.", "known_errors": "In our tests on 6 cases at interfaces, twice the area moved the lowest segregation energy by 0.04 eV on average (8% of the mean size, and at most 0.11 eV), and the change in the work of separation by 0.07 eV on average (8% of the mean size, and at most 0.18 eV). Harder searches on other potentials found a form over 0.05 eV lower, in the bulk or at the interface, in none of 20 random cases, and on the faces in 4 of 20. None of those tests had a compound wire or SiO2. ", "lab_check": "Too few measurements could be compared to pass or fail our segregation energies at interfaces. Against the only one, a loosely measured enthalpy at Al's interface with Al₂O₃, r²SCAN bound the guest too weakly, by 57% of the measured size.", "clean_interface": {"method": "r²SCAN", "surface_cells_of_wire_and_partner": [13, 20], "angle_between_their_shortest_lattice_vectors_deg": 16.1, "wire_strain_percent": 0, "partner_principal_strains_percent": [1.5, -0.6], "wire_thickness_A": 12.5, "partner_thickness_A": 11.0, "wire_atoms_in_a_full_layer": 26, "wire_atoms_added_at_the_interface": 0, "wires_outer_layers": [{"atoms": 26, "spacing_from_the_partners_first_layer_A": 2.31}], "pairs_across_the_interface": {"Al-N": {"shortest_A": 3.79}, "Al-Ta": {"shortest_A": 2.63, "within_3.49_A": {"pairs_per_nm2": 24.5, "mean_A": 2.92}}, "Ni-N": {"shortest_A": 3.62}, "Ni-Ta": {"shortest_A": 2.47, "within_3.53_A": {"pairs_per_nm2": 26.5, "mean_A": 2.9}}}, "work_of_separation_J_m2": 4.13, "work_of_parting_one_layer_within_the_wire_J_m2": 3.11, "found_by": "learned potentials' searches over translations and the number of the wire's formula units, with the lowest forms relaxed in r²SCAN. The orientation and termination were chosen, and the interface was kept sharp."}, "in_the_perfect_crystal": [{"form": "in place of Ni", "r²SCAN": {"site_without_the_guest": {"neighbours": "8 Al at a mean 2.48 Å and 6 Ni at a mean 2.86 Å", "Voronoi_volume_A3": 11.7}, "guest_to_neighbours_A": {"Al": [2.51, 2.51, 2.51, 2.51, 2.51, 2.51, 2.51, 2.51], "Ni": [2.87, 2.87, 2.87, 2.87, 2.87, 2.87]}, "guest_Voronoi_volume_A3": 12.1, "largest_move_of_the_host_A": 0.03, "guest_Bader_charge_e": -1.46, "guest_Hirshfeld_moment_muB": 0.0}, "PBEsol": {"guest_Hirshfeld_moment_muB": 0.0}, "RPBE": {"guest_Hirshfeld_moment_muB": 0.0}}], "at_the_interface": [{"form": "in place of Ni, 1.1 Å from the plane", "such_places_per_nm2": 0.66, "r²SCAN": {"site_without_the_guest": {"neighbours": "6 Al at a mean 2.51 Å, 3 Ni at a mean 2.78 Å and 3 Ta at a mean 2.85 Å", "Voronoi_volume_A3": 12.9}, "guest_to_neighbours_A": {"Al": [2.48, 2.51, 2.52, 2.57, 2.6, 2.67], "Ni": [2.5, 2.81, 3.07], "Ta": [2.74, 2.82, 2.91]}, "guest_Voronoi_volume_A3": 13.3, "largest_move_of_the_host_A": 0.05, "guest_Hirshfeld_moment_muB": 0.0, "segregation_energy_eV": -0.19}, "PBEsol": {"guest_Hirshfeld_moment_muB": 0.0}, "RPBE": {"guest_Hirshfeld_moment_muB": 0.0}}, {"form": "in place of Ni, 1.0 Å from the plane", "such_places_per_nm2": 0.66, "r²SCAN": {"site_without_the_guest": {"neighbours": "6 Al at a mean 2.54 Å, 4 Ni at a mean 2.89 Å and 3 Ta at a mean 2.78 Å", "Voronoi_volume_A3": 13.1}, "guest_to_neighbours_A": {"Al": [2.49, 2.53, 2.55, 2.58, 2.63, 2.73], "Ni": [2.51, 2.86, 3.11], "Ta": [2.73, 2.75, 2.86]}, "guest_Voronoi_volume_A3": 13.4, "largest_move_of_the_host_A": 0.06, "guest_Hirshfeld_moment_muB": 0.0, "segregation_energy_eV": -0.14}}, {"form": "in place of Ni, 1.1 Å from the plane", "such_places_per_nm2": 0.66, "r²SCAN": {"site_without_the_guest": {"neighbours": "6 Al at a mean 2.55 Å, 3 Ni at a mean 2.63 Å and 3 Ta at a mean 2.88 Å", "Voronoi_volume_A3": 12.8}, "guest_to_neighbours_A": {"Al": [2.45, 2.51, 2.52, 2.53, 2.68, 2.91], "Ni": [2.46, 2.5, 2.86], "Ta": [2.64, 2.82, 3.17]}, "guest_Voronoi_volume_A3": 13.1, "largest_move_of_the_host_A": 0.07, "guest_Hirshfeld_moment_muB": 0.0, "segregation_energy_eV": -0.13}}, {"form": "in place of Ni, 1.1 Å from the plane", "such_places_per_nm2": 0.66, "r²SCAN": {"site_without_the_guest": {"neighbours": "6 Al at a mean 2.51 Å, 3 Ta at a mean 2.85 Å and 3 Ni at a mean 2.85 Å", "Voronoi_volume_A3": 13.1}, "guest_to_neighbours_A": {"Al": [2.45, 2.5, 2.5, 2.53, 2.65, 2.67], "Ta": [2.59, 2.9, 3.1], "Ni": [2.69, 2.82, 3.03]}, "guest_Voronoi_volume_A3": 13.5, "largest_move_of_the_host_A": 0.07, "guest_Bader_charge_e": -1.26, "guest_Hirshfeld_moment_muB": 0.0, "segregation_energy_eV": -0.12}}, {"form": "in place of Ni, 1.0 Å from the plane", "such_places_per_nm2": 0.66, "r²SCAN": {"site_without_the_guest": {"neighbours": "6 Al at a mean 2.49 Å, 2 Ta at a mean 2.65 Å and 4 Ni at a mean 3.01 Å", "Voronoi_volume_A3": 13.0}, "guest_to_neighbours_A": {"Al": [2.45, 2.48, 2.48, 2.49, 2.56, 2.58], "Ta": [2.68, 2.73], "Ni": [2.87, 2.87, 3.07, 3.13]}, "guest_Voronoi_volume_A3": 13.3, "largest_move_of_the_host_A": 0.1, "guest_Hirshfeld_moment_muB": 0.0, "segregation_energy_eV": -0.11}}, {"form": "in place of Ni, 1.1 Å from the plane", "such_places_per_nm2": 0.66, "r²SCAN": {"site_without_the_guest": {"neighbours": "6 Al at a mean 2.50 Å, 2 Ta at a mean 2.74 Å and 3 Ni at a mean 2.84 Å", "Voronoi_volume_A3": 13.1}, "guest_to_neighbours_A": {"Al": [2.45, 2.47, 2.48, 2.51, 2.63, 2.67], "Ta": [2.59, 2.92, 3.19], "Ni": [2.66, 2.9, 2.99]}, "guest_Voronoi_volume_A3": 13.5, "largest_move_of_the_host_A": 0.07, "guest_Hirshfeld_moment_muB": 0.0, "segregation_energy_eV": -0.11}}, {"form": "in place of Ni, 1.1 Å from the plane (the roomiest site)", "such_places_per_nm2": 0.66, "r²SCAN": {"site_without_the_guest": {"neighbours": "6 Al at a mean 2.55 Å, 3 Ta at a mean 2.85 Å and 4 Ni at a mean 2.88 Å", "Voronoi_volume_A3": 13.4}, "guest_to_neighbours_A": {"Al": [2.45, 2.49, 2.57, 2.6, 2.71, 2.71], "Ta": [2.67, 2.75, 3.18], "Ni": [2.79, 2.79, 2.87, 3.02]}, "guest_Voronoi_volume_A3": 13.8, "largest_move_of_the_host_A": 0.07, "guest_Hirshfeld_moment_muB": 0.0, "segregation_energy_eV": -0.03}}, {"form": "in place of Ni, 3.3 Å from the plane (the tightest site)", "such_places_per_nm2": 0.66, "r²SCAN": {"site_without_the_guest": {"neighbours": "8 Al at a mean 2.48 Å and 6 Ni at a mean 2.86 Å", "Voronoi_volume_A3": 11.6}, "guest_to_neighbours_A": {"Al": [2.47, 2.48, 2.49, 2.49, 2.51, 2.52, 2.55, 2.57], "Ni": [2.68, 2.75, 2.77, 2.89, 2.9, 3.15]}, "guest_Voronoi_volume_A3": 12.0, "largest_move_of_the_host_A": 0.07, "guest_Hirshfeld_moment_muB": 0.0, "segregation_energy_eV": 0.11}}], "lowest_form": {"segregation_energy_eV": {"r²SCAN": -0.19, "PBEsol": -0.2, "RPBE": -0.19}, "agreement": "The methods agree on the sign. In r²SCAN, PBEsol and RPBE the interface binds the guest. They span 0.01 eV, or 5% of the largest."}, "cohesion": {"method": "The cell is parted between its two materials by 13 Å of vacuum, with a dipole correction, and relaxed. The change in the work of separation is the guest's energy on the faces less that in its lowest form at the interface (Rice and Wang's measure), so a positive one strengthens it and a negative one embrittles it. This is ideal brittle parting, with no plasticity, and it matters only as far as the guest gathers there. r²SCAN relaxed 3 of the potential's forms on the faces. The two materials stay joined at the cell's second interface.", "lab_check": "This sort missed its lab check, of the sign of a guest's effect on adhesion. With the guest in the lowest form that counted on either face, r²SCAN (in some cases r²SCAN+rVV10) had the right sign in 12 of 13 cases where it lowers a measured adhesion, and in 6 of 11 where it raises one (3 of 11 before we found values on oxides' faces unsound, and stopped counting them). With the guest kept on the wire's face those were 9 of 13 and 9 of 11. Most of the measurements are loose, and a bare face can be far more reactive than a real one.", "doubts": ["Some of these results are doubtful; see the notes after them."], "with_the_guest_on_the_face_of_the_wire": {"form": "in place of Ni, in the outermost plane of the face of NiAl", "r²SCAN": {"site_without_the_guest": {"neighbours": "6 Al at a mean 2.45 Å and 4 Ni at a mean 2.83 Å"}, "guest_to_neighbours_A": {"Al": [2.5, 2.51, 2.53, 2.53, 2.54, 2.54], "Ni": [2.86, 2.89, 2.89, 2.9]}, "largest_move_of_the_host_A": 0.08, "guest_Bader_charge_e": -1.17, "guest_Hirshfeld_moment_muB": 0.0, "change_in_work_function_eV": 0.0, "segregation_energy_eV": -0.38}, "PBEsol": {"guest_Hirshfeld_moment_muB": 0.0}, "RPBE": {"guest_Hirshfeld_moment_muB": 0.0}, "change_in_work_of_separation_eV_per_guest": {"r²SCAN": -0.19, "PBEsol": -0.17, "RPBE": -0.17}, "at_this_coverage": {"r²SCAN": {"J_m2": -0.02, "percent_of_the_clean_work": -0.5}}, "agreement": "The methods agree on the sign. In r²SCAN, PBEsol and RPBE it lowers the work of separation of the interface. They span 0.02 eV, or 11% of the largest."}, "with_the_guest_on_the_face_of_the_other_material": {"form": "1.9 Å beyond the outermost plane of the face of TaN, with one Ni site left empty on the other face", "r²SCAN": {"site_without_the_guest": {"neighbours": "6 Al at a mean 2.45 Å and 4 Ni at a mean 2.83 Å"}, "guest_to_neighbours_A": {"Ta": [2.59, 2.59, 2.59], "N": [3.38]}, "largest_move_of_the_host_A": 0.12, "guest_Bader_charge_e": -0.42, "guest_Hirshfeld_moment_muB": 0.06, "change_in_work_function_eV": -0.24, "segregation_energy_eV": 0.21}, "PBEsol": {"guest_Hirshfeld_moment_muB": 0.0}, "RPBE": {"guest_Hirshfeld_moment_muB": 0.0}, "change_in_work_of_separation_eV_per_guest": {"r²SCAN": 0.41, "PBEsol": 0.46, "RPBE": 0.18}, "at_this_coverage": {"r²SCAN": {"J_m2": 0.04, "percent_of_the_clean_work": 1.1}}, "agreement": "The methods agree on the sign. In r²SCAN, PBEsol and RPBE it raises the work of this parting, which isn't the easiest. They span 0.28 eV, or 61% of the largest."}, "notes_on_the_results": {"doubts": ["In r²SCAN, on the faces, the cell without the guest is magnetic, which may be an artefact.", "The clean NiAl parts more easily within itself, so this isn't where the joint would break, and its own atoms may also gain by staying on the other face."]}}, "structure": {"about": "The lowest form at the interface, relaxed in r²SCAN, in Å, from the guest outwards. The interface is normal to z.", "cell": [[-8.591, 8.099, 0.0], [-5.727, -12.149, 0.0], [-0.058, 0.435, 23.472]], "atoms": "Cu 0.00 0.00 0.00; Al -1.50 -1.97 -0.12; Ni 2.50 0.04 -0.03; Al 1.24 -0.14 -2.17; Al -1.74 1.81 -0.07; Al 1.28 2.23 -0.07; Al 1.40 -2.18 -0.19; Al -1.66 -0.13 -2.09; Ta 1.15 0.96 2.29; Ni -0.20 1.90 -2.06; Ta -1.71 0.15 2.24; Ta 0.36 -1.82 2.24; Ni -0.16 -2.15 -2.18; Ni -3.20 -0.15 0.06; Ta -0.99 3.04 2.26; Ni 2.58 1.88 -2.26; Ni -0.16 -3.97 -0.18; N -0.52 1.41 3.71; Ni -0.41 4.04 0.00; N 1.63 -0.62 3.71; Ni 2.65 -2.23 -2.21; Ta 3.32 -1.00 2.23; Ni -0.23 -0.19 -4.12; N -1.26 -1.43 3.71; Ni -3.17 1.81 -2.09; Ta -2.52 -2.64 2.26; Ni -3.07 -2.18 -2.08; Al 4.05 1.86 -0.45; Al 4.02 -0.20 -2.17; Al 1.23 3.93 -2.10; Al 3.98 -2.40 -0.09; Al -1.72 3.86 -2.06; Al 1.17 1.86 -4.17; Ta 1.80 3.83 2.23; Al -1.68 1.84 -4.10; N 2.33 2.23 3.68; Ni -3.20 3.72 0.02; Al 1.20 -4.22 -2.21; Al 1.23 -2.20 -4.22; Ta 4.02 1.83 2.18; Ta -3.79 2.25 2.25; Al -1.63 -4.16 -2.14; Al -1.67 -2.19 -4.14; Ni 4.97 -0.24 0.11; Ni 2.65 -0.14 -4.22; Al -4.50 -2.22 -0.07; N -3.36 0.61 3.70; Ni -2.95 -4.09 0.01; Ni 3.09 4.00 0.08; Al -4.60 -0.24 -2.08; Al -4.79 1.61 -0.15; Ta 2.59 -3.79 2.18; N 0.91 -3.45 3.67; Ta -4.58 -0.59 2.26; Ni -3.13 -0.19 -4.09; Ni 2.56 -4.49 -0.20; Ta -0.30 -4.70 2.18; Ta 1.15 1.01 5.13; Ta -1.71 0.20 5.14; Ta 0.43 -1.83 5.12; Ni -0.27 3.89 -4.08; N 0.18 4.25 3.71; N -2.66 3.46 3.71; N 4.52 0.20 3.67; Al 1.33 5.73 -0.07; N 3.79 -2.62 3.70; Ni -0.22 -4.20 -4.21; N -1.96 -4.26 3.69; N -4.11 -2.21 3.73; Ta -0.99 3.04 5.14; Al 4.13 3.90 -2.16; Al 4.08 1.85 -4.22; Ta 3.30 -1.01 5.11; Ni -6.18 -0.38 0.05; Ni -0.26 5.88 -2.03; Al 4.06 -2.21 -4.21; Ni 5.55 1.81 -2.25; Ni 2.64 3.87 -4.15; Ta -2.43 -2.64 5.13; Al -1.58 -6.06 -0.10; Al 4.02 -4.30 -2.14; Al 1.23 -0.21 -6.18; Ta -0.30 5.88 2.25; Al -1.85 6.03 -0.06; Al -1.67 -0.19 -6.12; Al 0.99 -6.30 -0.21; Ta -3.13 5.10 2.26; Ni -0.24 1.80 -6.15; Al -4.55 1.83 -4.18; Ni -3.12 3.85 -4.14; Al -4.48 -4.25 -2.06; Al -4.56 -2.22 -4.10; Ni 2.63 -4.24 -4.23; Ni -0.25 -2.21 -6.19; Ni -0.23 -6.22 -2.24; Ni -3.09 -4.22 -4.13; Ta 1.87 3.85 5.12; Ta -5.31 -3.42 2.26; Ta -3.17 -5.48 2.24; Ta 4.02 1.83 5.10; N -0.52 1.42 6.58; Ni -6.01 -2.31 -2.05; N 1.63 -0.61 6.56; Ta -3.85 2.24 5.13; N -1.24 -1.41 6.57; Ni 2.73 5.92 -2.11; Ta 2.59 -3.84 5.10; Ni 5.48 -0.18 -4.18; Ta -4.57 -0.60 5.14; Ta -0.28 -4.66 5.10; N 3.05 5.05 3.69; Ni -3.20 5.84 -2.11; Ni 2.61 1.85 -6.22; Al 6.88 1.44 -0.05; N 5.22 3.05 3.70; Ni -3.09 1.83 -6.17; Ni 2.54 -6.29 -2.22; Ni 2.66 -2.23 -6.26; Ni -3.13 -2.20 -6.13; N -6.22 -0.19 3.72; N 3.09 -5.44 3.69; Al 1.20 5.89 -4.09; Ni -5.99 -0.17 -4.14; N 0.21 -6.28 3.68; Ta 1.94 -6.67 2.24; N 2.35 2.23 6.56; Al 1.16 3.86 -6.11; Al -1.69 5.88 -4.10; N -3.38 0.61 6.58; Al -1.67 3.86 -6.13; N 0.92 -3.44 6.55; Al 4.07 -0.19 -6.25; N -1.93 6.28 3.73; Al -4.57 -0.17 -6.13; Al 1.19 -6.25 -4.24; Al 1.19 -4.24 -6.26; Al -1.67 -4.24 -6.16; Al -1.66 -6.25 -4.19; Ni -0.05 7.71 -0.03; Ta -0.28 5.88 5.14; N 0.20 4.25 6.58; Ta -3.14 5.07 5.13; N -2.66 3.44 6.58; Ta -0.99 -7.51 2.24; N 4.49 0.21 6.55; N 3.78 -2.63 6.56; N 0.91 7.09 3.71; N -1.95 -4.25 6.57; N -4.10 -2.23 6.58; Ni -0.19 -0.25 -8.11; Ta -3.14 -5.47 5.13; Ta -5.29 -3.44 5.14; Ta 1.15 1.02 7.99; Ta 0.44 -1.81 8.00; Ta -1.71 0.20 8.04; Al -1.72 7.84 -2.09; Al 6.95 1.83 -4.20; Al 4.06 3.85 -6.20; Ni -0.25 5.90 -6.10; Al 1.17 1.77 -8.23; Al -1.61 1.85 -8.18; Ni 5.50 1.85 -6.27; Ta -2.35 7.91 2.24; Ni -0.12 -8.56 0.05; Al 4.08 -4.24 -6.23; Ta 1.87 -6.67 5.12; Ta -1.00 3.04 8.02; Al 1.16 -2.30 -8.25; Al -1.72 -2.25 -8.17; Ni -3.16 -0.17 -8.07; Al 1.18 -8.33 -2.11; Ni 2.60 -0.28 -8.30; Ta 3.30 -1.00 8.00; Al -4.53 -4.24 -6.11; Ta -2.43 -2.63 8.02; N 3.06 5.07 6.57; Ni -0.24 -6.28 -6.23; Ni -5.95 -2.22 -6.20; Ni 2.61 5.87 -6.13; Ni -0.24 7.88 -4.09; N 5.21 3.04 6.56; Ni -0.25 3.89 -8.10; N -6.24 -0.20 6.57; N 3.06 -5.46 6.56; N 0.20 -6.27 6.55; Ni -3.08 5.89 -6.19; Ta 1.87 3.86 8.01; Ta -1.00 -7.49 5.12; Ta 4.02 1.83 7.99; Ta -3.86 2.23 8.02; Ni 2.63 -6.23 -6.27; Ta 2.58 -3.84 8.00; Ta -4.58 -0.61 8.01; Ta -0.28 -4.65 8.00; Ni -0.20 -8.29 -4.20; Ni -0.33 -4.29 -8.24; N -1.95 6.28 6.58; Ni 2.52 3.81 -8.13; Al 4.01 1.78 -8.27; Al 4.14 -2.22 -8.27; N 1.63 -0.59 9.40; N -0.52 1.43 9.44; Al -4.47 1.90 -8.24; Ni -2.99 3.89 -8.22; Al -4.51 -2.18 -8.19; N -1.21 -1.42 9.46; Ni -3.09 -4.28 -8.12; Ni 2.64 -4.25 -8.30; N 0.92 7.08 6.58; Ta -2.42 7.91 5.13; Ta 1.18 -9.46 2.31; N -1.22 9.13 3.73; Ta -0.28 5.87 8.03; N 2.36 2.24 9.41; Ni 5.55 -0.16 -8.27; Ta -3.15 5.06 8.02; Al -1.71 -0.19 -9.89; N 0.92 -3.43 9.41; N -3.40 0.61 9.46; Al 1.17 5.89 -8.13; Ni -5.91 -0.12 -8.27; Al -1.66 7.93 -6.17; Ta -3.14 -5.46 8.03; Ta -5.29 -3.45 8.02; Al -1.63 5.95 -8.19; N 0.21 4.25 9.45; Al 1.16 -0.61 -10.29; N -2.68 3.43 9.46; N 4.48 0.22 9.41; Al 1.21 -8.28 -6.24; Al 1.16 -6.27 -8.29; N 3.77 -2.63 9.43; Ni -0.12 1.51 -10.39; Al -1.71 -6.34 -8.22; N -1.95 -4.24 9.43; N -4.10 -2.24 9.43; Ta 1.87 -6.68 8.00; Ni -0.74 -2.27 -10.44; Ni 2.42 1.64 -10.39; Ta 1.15 -9.51 5.14; Al 0.99 3.79 -10.15; Ni -2.62 1.96 -10.42; Ta 1.17 1.07 10.83; Ni 2.84 -2.43 -10.31; Al 6.96 1.90 -8.27; Ta -0.99 -7.48 8.01; Ni -3.21 -2.02 -10.33; Ta 0.51 -1.81 10.89; Al 4.11 -0.20 -10.27; Ta -1.70 0.21 10.95; Al -1.57 4.05 -10.23; Al 1.04 -4.10 -10.28; N 3.09 5.08 9.44; Al -4.47 0.17 -10.26; N 5.22 3.04 9.43; Al -1.74 -4.45 -10.25; N -1.23 9.11 6.58; N 3.04 -5.47 9.42; N 0.20 -6.26 9.42; N -6.25 -0.21 9.43; Ta -0.99 3.02 10.90; Ni -0.17 7.96 -8.15; Ta 3.27 -0.99 10.87; Ta -2.41 -2.61 10.90; Al 3.80 3.65 -10.20; Ta -2.43 7.89 8.01; N -1.97 6.26 9.46; Ta 1.94 3.86 10.89; Ni -0.28 -8.32 -8.27; Ta 4.01 1.84 10.88; Al -4.34 -4.19 -10.13; Ta -4.59 -0.67 10.86; Ta -3.94 2.21 10.91; Ta -0.28 -4.62 10.87; Ta 2.55 -3.84 10.88; N 0.91 7.08 9.46; Ni 5.40 1.89 -10.39; Ni 2.52 5.64 -10.13; Ni -0.18 6.16 -10.17; Al 4.23 -4.40 -10.27; Ni -5.71 -2.03 -10.30; Ni -0.31 -6.43 -10.36; Ni 2.49 -6.09 -10.34; Ni -2.93 6.03 -10.34; Ta -0.29 5.82 10.95; Ta -3.18 5.05 10.90; Ta 1.15 -9.51 8.01; Ta -3.13 -5.41 10.95; Ta -5.38 -3.44 10.90; Ta 1.87 -6.68 10.88; N -1.26 9.10 9.43; Al -1.46 8.19 -10.24; Ta -0.93 -7.47 10.89; Al 1.18 -8.33 -10.27; Ta -2.52 7.88 10.88; Ta 1.16 -9.57 10.90"}, "run_times": ["relaxations with the learned potential PET-MAD, which propose the guest's sites, 3 runs (128 to 296 atoms): 53 to 1,068 s each on 16 vCPUs (AMD EPYC, Intel Xeon).", "r²SCAN relaxation, 2 runs (128 atoms): 106 to 128 s each on 8 vCPUs (AMD EPYC).", "r²SCAN single point, with a search for lower electronic states, in the DFT code, 3 runs (128 to 296 atoms): 36 to 715 s each on one H200.", "r²SCAN single point, with a search for lower electronic states, in the DFT code (128 atoms): 411 s on 16 vCPUs (AMD EPYC 9755).", "PBEsol stresses of the perfect crystal, for its lattice, in the DFT code (2 atoms): 5 s on 16 vCPUs (AMD EPYC).", "PBEsol single point, with a search for lower electronic states, in the DFT code (128 atoms): 263 s on 16 vCPUs (Intel Xeon).", "PBEsol single point, with a search for lower electronic states, in the DFT code, 3 runs (128 to 296 atoms): 19 to 63 s each on one H200.", "RPBE stresses of the perfect crystal, for its lattice, in the DFT code (2 atoms): 7 s on 16 vCPUs (AMD EPYC).", "RPBE single point, with a search for lower electronic states, in the DFT code (128 atoms): 138 s on 16 vCPUs (AMD EPYC 9755).", "RPBE single point, with a search for lower electronic states, in the DFT code, 4 runs (128 to 296 atoms): 23 to 220 s each on one H100.", "r²SCAN relaxation, 17 runs (296 atoms): 548 to 3,207 s each on 16 vCPUs (AMD EPYC, AMD EPYC 9755, Intel Xeon).", "r²SCAN single point, with a search for lower electronic states, in the DFT code, 10 runs (296 atoms): 92 to 167 s each on one H100.", "PBEsol single point, with a search for lower electronic states, in the DFT code, 3 runs (296 atoms): 59 to 101 s each on one H100.", "RPBE single point, with a search for lower electronic states, in the DFT code, 2 runs (296 atoms): 45 to 95 s each on one H200.", "r²SCAN relaxation (296 atoms): 26 s on one H200.", "r²SCAN relaxation, 4 runs (296 atoms): 28 to 39 s each on one H100."]}